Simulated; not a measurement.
{"formula": "RbFeAs2O7", "space_group": "P-1", "property": "Bader charges", "method": {"name": "r²SCAN+U (U = 2.5 eV on Fe), with Bader's analysis of the density", "program": "our DFT code", "known_error": "In our tests on over 100 crystals, our DFT code's and VASP's mean charges of an element differed by 0.01 e in the median, and by about 0.3 e at most, in perchlorates, where our DFT code's match a calculation with all the electrons."}, "notes": ["A Bader charge is not an oxidation state: in a salt it's usually smaller, and in an alloy it also counts how the atoms share the space.", "Our own script averages the atoms' charges, and gives any maximum of the density on a bond between two like atoms of a non-metal or metalloid to those atoms.", "The remaining notes are on the crystal's structure and ground state.", "In our tests on oxides, the gap in r²SCAN with a U missed measured ones by 0.5 eV on average, and was about as often too wide as too narrow.", "r²SCAN+U can choose the wrong magnetic order, or give one to a crystal that really has none."], "values": {"mean_charges_e": {"Rb": 0.9, "Fe": 2.06, "As": 2.83, "O": -1.23}, "mean_basin_volumes_Å3": {"Rb": 26.6, "Fe": 7.5, "As": 7.9, "O": 16.0}}, "structure": {"cell": {"a": 6.437, "b": 6.524, "c": 8.366, "alpha": 96.18, "beta": 103.36, "gamma": 103.98}, "sites": [["Rb", "1a", 0, 0, 0], ["Rb", "1b", 0, 0, 0.5], ["Fe", "2i", 0.3766, 0.6894, 0.2259], ["As", "2i", 0.1763, 0.4697, 0.8111], ["As", "2i", 0.4876, 0.2456, 0.3343], ["O", "2i", 0.0845, 0.6806, 0.2754], ["O", "2i", 0.2156, 0.647, 0.9809], ["O", "2i", 0.2344, 0.6214, 0.6544], ["O", "2i", 0.3207, 0.3733, 0.226], ["O", "2i", 0.3308, 0.296, 0.8258], ["O", "2i", 0.4323, 1.0024, 0.2229], ["O", "2i", 0.461, 0.2436, 0.5274]], "relaxed_in": "r²SCAN+U (U = 2.5 eV on Fe)", "starting_structure": "a guess, made by putting other elements into another crystal's structure, and relaxing or resizing it with learned potentials"}, "ground_state": {"method": "r²SCAN+U", "program": "our DFT code", "energy_above_hull_meV_per_atom": 0, "magnetic_order": "antiferromagnetic"}, "run_times": {"this_property": ["Our DFT code, r²SCAN+U single point with Bader charges (44 atoms, 60 k-points, spin-polarised): 3.6 min on 16 vCPUs (Intel Xeon)."]}}